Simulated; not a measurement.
{"molecule": "AlCl2(OEt)", "what": "The cross section and rate for the ionisation of dichloro(ethoxo)aluminium by electrons, with its polarisability, in the gas", "formula": "C2H5AlCl2O", "ligands": {"OEt": "ethoxo"}, "about": "Each species is calculated as one molecule in vacuum, in its lowest form found. Molecules are chosen to fill series, and some have never been made.", "series": ["The ions of MCl2(OEt), in the gas", "The ions of Al(OEt)X2, in the gas", "The ions of AlCl2X, in the gas", "The ions of AlClₙ(OEt), in the gas", "The ions of AlCl₃₋ₙ(OEt)ₙ, in the gas"], "method": {"structure": "The lowest form found of the neutral, a singlet, from starts that the learned potential OrbMol-v2 proposed. It was relaxed in ωB97X-D3(BJ), in PySCF.", "cross_section": "The binary-encounter-Bethe (BEB) model of Kim and Rudd (Phys. Rev. A 50, 3954), a formula with no fitted constant, on the binding and kinetic energies of Hartree–Fock orbitals from PySCF 2.15.1. Those are in def2-TZVP. The level with the largest share (93%) of the orbital that ωB97X-D3(BJ)'s ion lacks is moved to ωB97M-V's vertical ionisation energy, as is any that lies above that, and the others keep Hartree–Fock's energies, which are often too deep. The rates depend strongly on those levels, so they're rougher than the peak. It's the total over all the ions that a collision gives, but leaves out excitation followed by autoionisation. Orbitals of like energies are listed together. Atoms beyond Ne have that basis uncontracted, and SBKJC core potentials, after Huo and Kim (Chem. Phys. Lett. 319, 576). Ionisation from those cores is left out.", "on_G₀W₀'s_levels": "The same sum, on ωB97X-D3(BJ)'s orbitals in that basis, with their binding energies from PySCF's G₀W₀ (density-fitted, by analytic continuation), and with no level moved. Each estimates a band of the photoelectron spectrum, without spin–orbit coupling, though beyond about 20 eV a real band often breaks up into satellites. Levels that DFT puts deeper than 40 eV only keep DFT's energies, and are marked so. A level's make-up is Löwdin's, in the free atoms' orbitals.", "dipole_and_polarisability": "ωB97M-V without its VV10 term, in PySCF, with all electrons in x2c-TZVPPall and diffuse functions. The polarisability is the electronic part alone, from the dipole in small static fields."}, "checks_against_measurements": ["On 13 measured peak cross sections of main-group molecules (etchants, CO2 and halides of Si, Ga, Ge and Sn), BEB on Hartree–Fock's levels is off by a mean of 1.54 Å² (20.6%), and it misses the limits that were set beforehand (20% in values, 50% in their differences, and 85% of those with the right sign). Its mean signed error is -9.8%, and its largest is 3.71 Å². Its differences between related molecules are 38% off, and 10 of the 11 that are clearly not zero have the right sign. On those 13, BEB on G₀W₀'s levels is off by 22.7%, and misses the limits too. On 7 more (alcohols, oxides of nitrogen and C2H2), which are too few to judge, the two are off by 12.5% and 20.6%, or 16.1% and 19.5% with a rough value for SiMe4.", "The rates, and the cross sections away from the peak, aren't checked.", "On 240 measured photoelectron bands up to 20 eV, of 50 small closed-shell molecules with no metal (matched in order), G₀W₀ is off by a mean of 0.24 eV (1.6%) and at most 1.0 eV, which passes the limit of 3% that was set beforehand. On 58 measured first bands of closed shells, many with heavy atoms, G₀W₀ is off by a mean of 0.15 eV (1.3%) and at most 0.5 eV, which passes the limit of 3% that was set beforehand. Radicals' aren't checked.", "On 16 measured polarisabilities (of hydrides, halides, three metallocenes and OsO4), ωB97M-V is off by a mean of 0.31 Å³ (3.6%), which passes the limit of 6% that was set beforehand, as do its trends. It had no case like this one, so this counts as unchecked."], "vertical_ionisation_energy_eV": {"ωB97M-V": 10.85, "PBE0-D3(BJ)": 10.59, "r²SCAN-D4": 10.29, "B2GP-PLYP-D3(BJ)": 10.97, "CCSD(T)": 11.04}, "Hartree–Fock_orbitals_[binding_eV,kinetic_eV,electrons]": [[12.4, 48.3, 2, "moved to the ionisation energy"], [12.5, 38.0, 2], [12.7, 30.5, 2], [12.9, 23.4, 2], [13.3, 23.0, 4], [14.2, 25.6, 2], [14.8, 31.8, 4], [15.6, 27.1, 2], [16.4, 37.0, 2], [17.6, 35.4, 2], [18.4, 35.3, 2], [23.1, 38.9, 2], [27.7, 39.5, 2], [29.6, 14.3, 4], [36.4, 68.9, 2], [306.3, 436.0, 4], [559.2, 794.4, 2]], "BEB_cross_section_Å²": {"12 eV": 0.0963, "15 eV": 1.23, "20 eV": 4.63, "30 eV": 9.59, "50 eV": 13.9, "70 eV": 14.8, "100 eV": 14.5, "200 eV": 11.5, "500 eV": 6.75, "1000 eV": 4.08}, "its_peak": {"eV": 76, "Å²": 14.9}, "BEB_rate_coefficient_for_Maxwellian_electrons_m³_per_s": {"kT = 2 eV": {"value": 1.7e-16, "with_the_methods'_highest_and_lowest_ionisation_energies": [1.7e-16, 1.9e-16]}, "kT = 3 eV": {"value": 1.9e-15, "with_the_methods'_highest_and_lowest_ionisation_energies": [1.9e-15, 2e-15]}, "kT = 5 eV": {"value": 1.6e-14, "with_the_methods'_highest_and_lowest_ionisation_energies": [1.5e-14, 1.6e-14]}, "kT = 10 eV": {"value": 9.3e-14, "with_the_methods'_highest_and_lowest_ionisation_energies": [9.3e-14, 9.5e-14]}}, "on_G₀W₀'s_levels": {"G₀W₀_levels_[binding_eV,kinetic_eV,electrons,make-up]": [[11.3, 50.6, 4, "57% O 2p"], [12.2, 24.1, 4, "95% Cl 3p"], [12.7, 22.8, 4, "86% Cl 3p"], [13.5, 28.9, 2, "48% Cl 3p, 22% C 2p"], [13.9, 29.9, 2, "42% C 2p, 30% H 1s"], [14.0, 30.3, 2, "33% Cl 3p, 28% C 2p"], [14.7, 31.6, 2, "43% Cl 3p, 24% C 2p"], [15.2, 31.0, 2, "37% C 2p, 25% Cl 3p"], [16.4, 33.4, 2, "49% C 2p, 23% O 2p"], [17.0, 35.1, 2, "38% C 2p, 32% O 2p"], [20.9, 40.3, 2, "31% C 2s, 29% H 1s"], [24.4, 41.1, 2, "51% C 2s, 26% H 1s"], [25.3, 14.4, 4, "84% Cl 3s"], [31.0, 68.8, 2, "65% O 2s"], [280.3, 435.5, 4, "99% C 1s", "DFT's"], [522.8, 793.8, 2, "100% O 1s", "DFT's"]], "BEB_cross_section_Å²": {"12 eV": 0.0964, "15 eV": 1.72, "20 eV": 5.6, "30 eV": 11.1, "50 eV": 15.5, "70 eV": 16.4, "100 eV": 15.9, "200 eV": 12.5, "500 eV": 7.3, "1000 eV": 4.4}, "its_peak": {"eV": 73, "Å²": 16.5}, "BEB_rate_coefficient_for_Maxwellian_electrons_m³_per_s": {"kT = 2 eV": 2.3e-16, "kT = 3 eV": 2.4e-15, "kT = 5 eV": 1.9e-14, "kT = 10 eV": 1.1e-13}, "agreement": "Its first level, at 11.22 eV, is 3% above ωB97M-V's vertical ionisation energy. Its peak is 11% above that on Hartree–Fock's levels, and its rate at kT = 3 eV is 26% above theirs."}, "in_ωB97M-V": {"dipole_moment_D": 1.88, "mean_polarisability_Å³": 11.7}, "atoms_in_ωB97X-D3(BJ)_Å": "Al 0.000 0.000 0.000; Cl -2.012 0.150 -0.461; Cl 0.593 -0.915 1.771; C 3.085 -0.735 -1.535; C 2.559 0.592 -1.020; O 1.141 0.625 -1.047; H 4.178 -0.731 -1.560; H 2.714 -0.925 -2.545; H 2.763 -1.555 -0.885; H 2.916 1.413 -1.649; H 2.923 0.771 -0.001", "run_times": ["ωB97X-D3(BJ) relaxations of a neutral species, with its vibrations, and its single points in four functionals and with spin–orbit coupling, and its ions at that structure, its Hartree–Fock orbitals and its dipole in small fields, in PySCF (11 atoms): 594 s on 8 vCPUs (AMD EPYC).", "ωB97X-D3(BJ) single points of a neutral and its cation, with the neutral's Hartree–Fock orbitals and G0W0 levels, in PySCF (11 atoms): 160 s on 4 vCPUs (Intel Xeon)."]}